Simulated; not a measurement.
{"formula": "La2AgCuO2S2", "space_group": "P-4m2", "property": "Pockels effect", "method": {"name": "r²SCAN perturbation theory for χ⁽²⁾, the Raman tensors, the Born charges and the vibrations at Γ, in a clamped cell at 0 K and at low optical frequency", "program": "The DFT code for χ⁽²⁾, the Raman tensors and the refractive indices for the vibrations, the Born charges and the clamped permittivity for the crystal's structure, with our own scripts for combining those by Veithen, Gonze and Ghosez's formula", "known_error": "In our tests of χ⁽²⁾, from which the electrons' part follows, on 17 crystals with gaps over 1.5 eV in r²SCAN, a main entry was typically 15% from the one measured with infrared light and at worst 3 times it, in NaNO₂, and small entries were far rougher."}, "notes": ["The electrons' response keeps r²SCAN's own gap, which is about 1.9 eV on its k-mesh, though a mesh can miss the band edges. The electrons' part of r doesn't rest on the vibrations, and is given for its own best directions.", "Copper's filled 3d levels lie too high in r²SCAN, which often makes the gap far too narrow, so the electrons' response may be several times too large.", "The remaining notes are on the crystal's structure and ground state.", "r²SCAN binds monovalent Cu in oxides too weakly against divalent Cu and the metal, by about 0.1 eV for each Cu atom in our test against measurement. So it makes Cu₂O unstable against CuO and Cu, though the real one is stable.", "r²SCAN puts Cu's and Ag's filled d levels too high, so such a compound's gap is typically 0.6 to 1.1 eV too narrow, and can close."], "values": {"largest_r_pm_per_V": null, "largest_n3r_pm_per_V": null, "largest_n3r_over_the_permittivity_along_the_field_pm_per_V": null, "largest_electrons_part_pm_per_V": 0.01, "refractive_indices_for_light_polarised": {"across c": 2.569, "along c": 2.442}}, "structure": {"cell": {"a": 4.03, "c": 8.827}, "sites": [["Ag", "1a", 0, 0, 0], ["La", "2g", 0, 0.5, 0.3586], ["Cu", "1b", 0.5, 0.5, 0], ["O", "1c", 0.5, 0.5, 0.5], ["O", "1d", 0, 0, 0.5], ["S", "2g", 0, 0.5, 0.8224]], "relaxed_in": "r²SCAN", "starting_structure": "a calculated one from the Open Quantum Materials Database"}, "ground_state": {"method": "r²SCAN", "program": "dft", "energy_above_hull_meV_per_atom": 33, "magnetic_order": "none"}, "notes_on_the_results": {"notes": ["No r is given. A vibration at Γ is imaginary, at 60i cm⁻¹, so in r²SCAN the crystal would distort, unless zero-point motion or heat holds it. The ions' response is given only at a minimum. That vibration's kinetic energy is 39% S, 27% Cu and 23% Ag. Moving the atoms along the vibration at 60i cm⁻¹ would lower the space group to Pm or C2, or further, depending on how its components are combined.", "The structure was relaxed with older ones. The vibrations and the Born charges have the older ones too."]}, "run_times": {"this_property": ["r²SCAN DFPT Γ-point phonons, permittivity and Born charges with their ground state (8 atoms, 100 k-points, further k-points of its own for the field's response): 30 s on 16 vCPUs (AMD EPYC).", "r²SCAN DFPT Raman tensors and χ⁽²⁾ with their ground state (8 atoms, 108 k-points, further k-points of its own for the field's response): 1.7 min on 16 vCPUs (Intel Xeon).", "Together these used 35 vCPU-minutes."]}}